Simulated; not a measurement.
{"formula": "Sn(PF6)F", "space_group": "P1", "property": "Mössbauer parameters", "of": {"nucleus": "119Sn"}, "method": {"name": "r²SCAN+rVV10", "program": "dft", "known_error": "In our tests its isomer shifts missed 27 measured ones by 0.12 mm/s on average, and its splittings were typically a quarter off, and too large for tin(II)."}, "notes": ["The parameters are for atoms at rest. Velocities are for the γ ray of 23.87 keV. The splitting has the sign of eQVzz, for the excited level's tabulated quadrupole moment Q of −132 mb (Stone, IAEA, INDC(NDS)-0833, 2021). A site's number counts its element's sites in the structure's order.", "The isomer shift is against CaSnO₃ or SnO₂, from the density at the nucleus by a straight line that is fitted to the measured shifts of 27 sites. How well it ranks similar crystals hasn't been tested.", "Spin–orbit coupling is left out, which can move the gradients at and beside Sn. In our tests it moved some heavy elements' by next to nothing, and Bi's in Bi₂Se₃ by over half.", "The remaining notes are on the crystal's structure and ground state.", "The gap of a halide in r²SCAN+rVV10 is typically 25 to 35% too narrow, by our tests."], "values": {"sites": {"Sn1": {"isomer_shift_mm_per_s": 4.2, "quadrupole_splitting_mm_per_s": 1.74, "Vzz_1e21_V_per_m2": -19.6, "asymmetry": 0.66, "Vzz_axis": "at 36° to its shortest bond (to F)"}, "Sn2": {"isomer_shift_mm_per_s": 4.19, "quadrupole_splitting_mm_per_s": 1.79, "Vzz_1e21_V_per_m2": -20.5, "asymmetry": 0.6, "Vzz_axis": "at 35° to its shortest bond (to F)"}}, "mean_isomer_shift_mm_per_s": 4.2}, "structure": {"cell": {"a": 4.697, "b": 6.998, "c": 7.218, "alpha": 105.32, "beta": 103.42, "gamma": 90.5}, "sites": [["Sn", "1a", 0, 0, 0], ["Sn", "1a", 0.3491, 0.6933, 0.597], ["P", "1a", 0.5954, 0.5394, 0.0864], ["P", "1a", 0.887, 0.158, 0.5167], ["F", "1a", 0.0279, 0.9495, 0.4279], ["F", "1a", 0.0847, 0.1621, 0.7375], ["F", "1a", 0.1533, 0.2774, 0.4795], ["F", "1a", 0.3365, 0.4197, 0.1269], ["F", "1a", 0.3923, 0.5331, 0.8649], ["F", "1a", 0.4656, 0.7466, 0.1751], ["F", "1a", 0.5396, 0.9243, 0.868], ["F", "1a", 0.627, 0.0338, 0.5547], ["F", "1a", 0.6955, 0.1438, 0.2962], ["F", "1a", 0.7233, 0.3342, 0.9894], ["F", "1a", 0.7583, 0.3624, 0.6064], ["F", "1a", 0.8007, 0.5497, 0.301], ["F", "1a", 0.8573, 0.6612, 0.0399], ["F", "1a", 0.986, 0.7701, 0.7274]], "relaxed_in": "r²SCAN+rVV10", "starting_structure": "a guess, made by putting other elements into another crystal's structure, and relaxing or resizing it with learned potentials"}, "ground_state": {"method": "r²SCAN+rVV10", "program": "dft", "energy_above_hull_meV_per_atom": 0, "magnetic_order": "none"}, "notes_on_the_results": {"notes": ["By Löwdin's projections, Sn1's valence shell holds 1.88 s and 0.91 p electrons, of which the p orbital along the axis of Vzz holds 0.40 electrons, and the two across it 0.26 each on average; Sn2's valence shell holds 1.88 s and 0.91 p electrons, of which the p orbital along the axis of Vzz holds 0.41 electrons, and the two across it 0.25 each on average. These counts move charge from anions to cations, so they compare only between sites with like neighbours, and to about 0.03 electron. In our tests an imbalance of under 0.2 electron followed the gradient poorly. In a few test crystals an s electron was worth about +3.6 mm/s of shift, and a p electron −0.4."]}, "run_times": {"this_property": ["r²SCAN+rVV10 single point with electric field gradients (18 atoms, 200 k-points): 22 s on 16 vCPUs (AMD EPYC).", "r²SCAN+rVV10 single point (18 atoms, 200 k-points): 31 s on 16 vCPUs (AMD EPYC).", "Together these used 14 vCPU-minutes."]}}